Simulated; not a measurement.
{"formula": "Rb3K2AtO6", "space_group": "C2/m", "property": "refractive index and optical absorption", "method": {"name": "r²SCAN by independent particles, moved to HSE06's gap, without excitons, local fields, phonons or spin–orbit coupling", "program": "dft", "known_error": "In our tests on 54 crystals with direct gaps over 1.2 eV, it missed the refractive index measured below the gap by 3% on average, while Abbe numbers were about a quarter too high, and absorption near the edge was often only half the measured."}, "notes": ["If p, d or f levels of At form a band edge, spin–orbit coupling mixes them, which can brighten a weak or forbidden transition, though not one that parity forbids.", "The onsets share the error of HSE06's gap. In our tests on 150 semiconductors to which it gave 1 to 4 eV, HSE06 missed the measured gap by 0.3 eV on average, and was up to about 1 eV too narrow in ionic ones.", "The remaining notes are on the crystal's structure and ground state.", "Nearly all the compounds of At from which the hull is built are copies of like elements' compounds, so a missing competing phase is likelier than usual.", "Spin–orbit coupling, left out unless a result names it, is strong in At. In our r²SCAN tests it raised four astatides' formation energies by 0.2 eV per At atom, lowered KAtF₄'s by as much, and narrowed the astatides' gaps by up to 0.9 eV.", "The gap in r²SCAN is typically 20 to 30% too narrow, by our tests."], "values": {"refractive_index_at_long_wavelengths": 1.77, "electronic_permittivity": 3.12, "refractive_index_at_589_nm": 1.82, "refractive_index_at_589_nm_by_polarisation": {"along a": 1.81, "along b": 1.82, "perpendicular to the ab plane": 1.83}, "birefringence_at_long_wavelengths": 0.017, "birefringence_at_589_nm": 0.022, "abbe_number": null, "onset_of_direct_absorption_at_1_per_μm_eV": 3.1, "onset_above_band_gap_eV": 0.5, "onset_of_direct_absorption_at_10_per_μm_eV": 3.58, "direct_absorption_at_589_nm_per_μm": 0, "efficiency_of_an_ideal_solar_cell_0.5_μm_thick_by_direct_absorption_percent": 3.7}, "structure": {"cell": {"a": 6.594, "b": 11.249, "c": 6.581, "beta": 109.46}, "sites": [["Rb", "2a", 0, 0, 0], ["Rb", "4g", 0, 0.3239, 0], ["K", "4h", 0, 0.1652, 0.5], ["At", "2d", 0, 0.5, 0.5], ["O", "4i", 0.315, 0, 0.6914], ["O", "8j", 0.1892, 0.3725, 0.687]], "relaxed_in": "r²SCAN", "starting_structure": "a guess, made by putting other elements into another crystal's structure, with its cell estimated from like compounds, by learned potentials and a fit to DFT's volumes"}, "ground_state": {"method": "r²SCAN", "program": "dft", "energy_above_hull_meV_per_atom": 0, "magnetic_order": "none"}, "notes_on_the_results": {"notes": ["Every transition is moved up by 1.07 eV, which makes the least direct gap 2.62 eV, as in HSE06. The band gap in HSE06 is 2.60 eV, and without phonons nothing is absorbed between the two.", "The transition across r²SCAN's least direct gap, at Γ, is forbidden or nearly so: its Kane energy 2|p|²/m is under 0.01 eV. No transition at that point up to 3.0 eV higher has a mean Kane energy of 1 eV.", "Direct absorption that is under 1 per μm, but can still matter in a thick piece, begins at the least direct gap of 2.62 eV.", "The polarisations' onsets lie close together: their spread, from where one reaches 1 per μm to where all do, is 0.04 eV.", "Up to 10 eV, the mean ε₂, smoothed by 0.1 eV, has peaks of 2.5 at 3.9 eV, 9.2 at 7.8 eV and 4.8 at 9.2 eV.", "The mean index rises by 0.0547 from 656 to 486 nm, for an Abbe number of 15.0, which doesn't count, since the crystal absorbs at or near those wavelengths.", "Sunlight (AM1.5G) offers 5.1 mA/cm² above the band gap of 2.60 eV, of which a film 500 nm thick on a mirror, with no reflection at its front, absorbs 1.8. With only the radiative loss of a perfect absorber with that gap, a film's efficiency would be 3.7%."]}, "run_times": {"this_property": ["HSE06 single point with band energies (12 atoms, 36 k-points, bands at 4 k-points): 28 s on 16 vCPUs (Intel Xeon).", "r²SCAN single point with independent-particle optics, 2 runs (12 atoms, 84 k-points): 12 s (1 k-point for the optics, 20 empty bands) and 3.2 min (46 empty bands, k·p interpolation between the k-points) on 4 vCPUs (AMD EPYC).", "Together these used 21 vCPU-minutes."]}}